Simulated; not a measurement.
{"formula": "PdAgAu", "space_group": "C2/m", "property": "Mössbauer parameters", "of": {"nucleus": "197Au"}, "method": {"name": "r²SCAN", "program": "dft", "known_error": "Those of linear gold(I) were 11 to 38% too small, and those of square-planar gold(III) up to 1.9 mm/s off, most of all where the measured one is near zero."}, "notes": ["Spin–orbit coupling is left out, which can move the gradients at and beside Au. In our tests it moved some heavy elements' by next to nothing, and Bi's in Bi₂Se₃ by over half."], "caution": "The crystal's structure or ground state is in some doubt; see the notes after the results.", "structure": {"cell": {"a": 10.558, "b": 2.852, "c": 6.863, "beta": 106.5}, "sites": [["Pd", "4i", 0.1943, 0, 0.1354], ["Ag", "4i", 0.1413, 0, 0.5308], ["Au", "4i", 0.4727, 0, 0.1935]], "relaxed_in": "r²SCAN", "starting_structure": "a calculated one from the Alexandria database"}, "values": {"sites": {"Au": {"isomer_shift_mm_per_s": null, "quadrupole_splitting_mm_per_s": 0.57, "Vzz_1e21_V_per_m2": 5.32, "asymmetry": 0.24, "Vzz_axis": "along c"}}}, "ground_state": {"method": "r²SCAN", "program": "dft", "energy_above_hull_meV_per_atom": 25, "magnetic_order": "none"}, "notes_on_the_results": {"notes": ["The parameters are for atoms at rest. Velocities are for the γ ray of 77.3 keV. The splitting has the sign of eQVzz, for the ground level's tabulated quadrupole moment Q of +547 mb (Stone, IAEA, INDC(NDS)-0833, 2021).", "At Au the isomer shift comes out as +0.59 mm/s.", "By Löwdin's projections in the DFT code, Au's d orbitals hold 9.77 electrons, and dxy + dx²−y² − (dxz + dyz)/2 − dz² is −0.01, with z along the axis of Vzz. These counts move charge from anions to cations, so they compare only between sites with like neighbours, and to about 0.03 electron. A positive imbalance makes Vzz more positive, but uneven p orbitals, which aren't counted, often outweigh it.", "The isomer shift is against a source in Pt, from the density at the nucleus by a straight line that is fitted to the measured shifts of 12 sites. It misses those by nearly a fifth of their range, so the shift isn't given as a value.", "The remaining notes are on the crystal's structure and ground state.", "Another structure of this formula, one built by analogy with a form of LiPdAu, in space group C2, lies 25 meV per atom below the crystal."]}, "run_times": {"this_property": ["r²SCAN single point with electric field gradients (6 atoms, 3,840 k-points): 35 s on 16 vCPUs (Intel Xeon).", "r²SCAN single point with electric field gradients on a coarser k-mesh as a check (6 atoms, 1,800 k-points): 35 s on 4 vCPUs (Intel Xeon).", "r²SCAN single point (6 atoms, 972 k-points): 51 s on 4 vCPUs (AMD EPYC).", "Together these used 15 vCPU-minutes."]}}